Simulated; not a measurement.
{"formula": "CuPS4", "space_group": "C2/c", "property": "band gap", "method": {"name": "HSE06, without phonons or spin–orbit coupling, but for the values that name the coupling", "program": "dft", "known_error": "In our tests on 80 compounds of Cu or Ag, HSE06 missed the measured gap by 0.35 eV on average, and was usually too narrow."}, "notes": ["HSE06's band edges were sought on its k-mesh, at points where the ground state's bands lie at or near their edges, and where its own levels pointed to a narrower gap. So a place that symmetry doesn't fix is usually taken from those bands, and is only rough.", "Coordinates of k are in the reciprocal axes of the conventional cell."], "caution": "The crystal's structure or ground state is in some doubt; see the notes after the results.", "values": {"band_gap_eV": 1.71, "gap_type": "indirect", "valence_top_at": "near k = (0.48, 0.02, −0.4)", "conduction_bottom_at": "Γ", "least_direct_gap_eV": 1.8, "least_direct_gap_at": "near k = (0.02, 0, −0.24)", "band_gap_with_spin_orbit_eV": 1.71}, "structure": {"cell": {"a": 12.118, "b": 8.934, "c": 5.573, "beta": 106.93}, "sites": [["Cu", "4c", 0.25, 0.25, 0], ["P", "4e", 0, 0.7483, 0.25], ["S", "8f", 0.0986, 0.3687, 0.0508], ["S", "8f", 0.1305, 0.1342, 0.6752]], "relaxed_in": "r²SCAN+rVV10", "starting_structure": "a calculated one from the Alexandria database"}, "ground_state": {"method": "r²SCAN+rVV10", "program": "dft", "energy_above_hull_meV_per_atom": 51, "band_gap_eV": 0.96, "magnetic_order": "none"}, "notes_on_the_results": {"notes": ["Spin–orbit coupling doesn't change the gap in r²SCAN on this structure, and so is taken not to change HSE06's.", "The remaining notes are on the crystal's structure and ground state.", "The crystal's relaxation began in space group P-1 with 12 atoms in the primitive cell, and ended within 0.03 Å of the higher symmetry of space group C2/c.", "Learned potentials relaxed some other structures of this formula and put them higher, and DFT didn't calculate them, so one may still be lower."]}, "run_times": {"this_property": ["HSE06 single point with band energies (12 atoms, 60 k-points, bands at 8 k-points): 25 s on 32 vCPUs (AMD EPYC).", "r²SCAN single point (12 atoms, 36 k-points): 9 s on 4 vCPUs (AMD EPYC).", "r²SCAN single point (12 atoms, 168 k-points): 10 s on 16 vCPUs (AMD EPYC).", "r²SCAN single point with band energies, 3 runs (12 atoms, 80 k-points): from 8 s (bands at 37 k-points) to 14 s (bands at 245 k-points) on 16 vCPUs (AMD EPYC), summing to 30 s.", "r²SCAN+SOC single point with band energies (12 atoms, 60 k-points, with a search for the band edges over many further k-points): 16 s on 16 vCPUs (AMD EPYC).", "Together these used 29 vCPU-minutes.", "Of these, the runs added for a study of the band edges with spin–orbit coupling (methods run: r²SCAN, r²SCAN+SOC) used 16 vCPU-minutes.", "A calculation may also rest on runs that weren't added for it."]}}